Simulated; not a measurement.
{"material": "monolayer MoS₂ on Ni(100)", "family": "contacts to monolayer semiconductors", "design": {"channel": "MoS2", "contact": "Ni", "face": "(100)"}, "system": "monolayer MoS₂ on Ni(100)", "channel": "MoS₂", "contact": "Ni", "contact_structure": "fcc", "contact_face": "(100)", "method": "One unstrained sheet on a slab of the contact, relaxed in r²SCAN+rVV10 by our DFT code, with 0.1 eV of Gaussian smearing, from a structure that the learned potential PET-MAD had chosen and relaxed. The free sheet's HSE06 band edges, with spin–orbit shifts from r²SCAN in VASP, are placed by the electrostatic potential at the sheet's innermost atoms. The values are the cells' weighted mean.", "check_against_measurements": {"summary": "Against published spectra of 18 monolayers on clean conductors (such as those of Bruix et al.), hole barriers were 0.20 eV off (root mean square, and 0.64 at worst), and the change from one channel to another 0.13 eV off, while three monolayer transistors' electron barriers (Xing et al. and Liu et al.) were 0.16 to 0.63 eV under the calculated ones. The change from one contact to another is much less sure: in those spectra it was 0.23 eV off, no better than predicting no change (0.20), and in devices, mostly of thicker flakes that were calculated as one sheet, it was 0.34 eV off against 0.42, a gain that rests on one laboratory's series, with only 5 of 14 large calculated changes measured at half their size or more. One more measured contact gave no result, as its relaxation didn't settle. A later comparison, with one spectrum each of MoSSe, WSSe, PtTe₂, phosphorene, arsenene and PbI₂ (such as that of Sakano et al.), was worse: their hole barriers were 0.38 eV off (0.73 for phosphorene), and a change of channel 0.41 eV, against 0.73 for predicting none. Beyond those, only the dichalcogenides of Mo and W, PtSe₂, InSe and GaSe were compared. The other properties, the metallic compounds and most of the other contacts weren't.", "properties": {"electron barrier": {"bar": "missed, with an error of 0.23 eV in a change of contact in spectra, against 0.20 for predicting no change, though it met the bar in devices and, over all the spectra, for a change of channel", "least_change_taken_as_resolved": "0.45 eV"}, "hole barrier": {"bar": "missed, with an error of 0.23 eV in a change of contact in spectra, against 0.20 for predicting no change, though it met the bar in devices and, over all the spectra, for a change of channel", "least_change_taken_as_resolved": "0.45 eV"}}, "failed": {"a barrier's change between two contacts, against spectra": "an error in a change of 0.23 eV, against a bar of 0.40 and 0.20 for predicting no change, though it beat that against devices"}}, "limits": "This is an ideal, clean and static contact to an undoped sheet, unlike a metal that is evaporated straight onto one. The free sheet's edges are moved rigidly, which leaves out the contact's screening of the gap and the mixing of their states. Barriers read from transistors can be far lower. Only pure Fe, Co and Ni have spin, and no charge density wave is looked for. The sheet can shift one thin slab's work function by up to about 0.3 eV.", "caution": "Some of these results are doubtful; see the notes after them.", "definitions": "The electron barrier is the sheet's conduction edge less the Fermi level, and the hole barrier the Fermi level less its valence edge. The spacing is between the two facing planes of atoms. The work of separation parts the two without letting either relax.", "free_sheet": {"structure": "2H", "lattice_A": [3.172, 3.172], "ionisation_energy_eV": 6.305, "electron_affinity_eV": 4.228}, "values": {"electron_barrier_eV": 0.806, "hole_barrier_eV": 1.271, "work_function_of_slab_underside_eV": 5.062, "vacuum_level_change_on_adding_sheet_eV": -0.112, "rigid_work_of_separation_J_per_m2": 1.908, "spacing_between_outer_planes_A": 1.946}, "cells": [{"contact_thickness": "5 planes", "contact_strains": [0.015, -0.0173], "area_A2": 95.87, "weight": 0.5, "values": {"electron_barrier_eV": 0.804, "hole_barrier_eV": 1.274, "work_function_of_slab_underside_eV": 5.069, "vacuum_level_change_on_adding_sheet_eV": -0.123, "rigid_work_of_separation_J_per_m2": 1.893, "spacing_between_outer_planes_A": 1.948}, "largest_force_eV_per_A": 0.014, "structure_from_learned_potential": {"cell_A": [[0.0, 5.495, 0.0], [-17.448, -2.747, 0.0], [0.0, 0.0, 26.086]], "symbols": ["Mo", "S", "S", "Mo", "S", "S", "Mo", "S", "S", "Mo", "S", "S", "Mo", "S", "S", "Mo", "S", "S", "Mo", "S", "S", "Mo", "S", "S", "Mo", "S", "S", "Mo", "S", "S", "Mo", "S", "S", "Ni", "Ni", "Ni", "Ni", "Ni", "Ni", "Ni", "Ni", "Ni", "Ni", "Ni", "Ni", "Ni", "Ni", "Ni", "Ni", "Ni", "Ni", "Ni", "Ni", "Ni", "Ni", "Ni", "Ni", "Ni", "Ni", "Ni", "Ni", "Ni", "Ni", "Ni", "Ni", "Ni", "Ni", "Ni", "Ni", "Ni", "Ni", "Ni", "Ni", "Ni", "Ni", "Ni", "Ni", "Ni", "Ni", "Ni", "Ni", "Ni", "Ni", "Ni", "Ni", "Ni", "Ni", "Ni", "Ni", "Ni", "Ni", "Ni", "Ni", "Ni", "Ni", "Ni", "Ni", "Ni", "Ni", "Ni", "Ni", "Ni", "Ni", "Ni", "Ni", "Ni", "Ni", "Ni", "Ni", "Ni", "Ni", "Ni", "Ni"], "positions_A": [[-28.528, 1.39, 17.54], [-28.53, 3.236, 19.086], [-28.516, 3.212, 15.98], [-25.369, 1.387, 17.469], [-25.314, 3.211, 19.031], [-25.407, 3.214, 15.835], [-26.933, 4.128, 17.517], [-26.912, 5.966, 19.074], [-26.976, 5.967, 15.953], [-22.191, 1.378, 17.33], [-22.115, 3.219, 18.869], [-22.277, 3.198, 15.774], [-23.796, 4.115, 17.407], [-23.719, 5.959, 18.959], [-23.847, 5.938, 15.836], [-19.004, 1.378, 17.228], [-19.03, 3.204, 18.772], [-18.959, 3.238, 15.515], [-20.598, 4.14, 17.229], [-20.556, 5.944, 18.803], [-20.667, 5.995, 15.635], [-15.813, 1.405, 17.375], [-15.878, 3.236, 18.928], [-15.766, 3.238, 15.813], [-17.402, 4.139, 17.306], [-17.467, 5.975, 18.847], [-17.35, 5.942, 15.716], [-12.66, 1.407, 17.504], [-12.706, 3.239, 19.059], [-12.59, 3.243, 15.898], [-14.231, 4.156, 17.438], [-14.299, 5.984, 18.996], [-14.144, 6.014, 15.827], [-2.181, 4.436, 13.93], [-1.049, 2.213, 13.854], [-0.001, -0.007, 13.823], [-4.363, 3.439, 13.784], [-3.249, 1.209, 14.046], [-6.544, 2.469, 13.82], [-5.444, 0.199, 13.776], [-9.794, 3.578, 13.875], [-8.703, 1.366, 13.882], [-7.622, -0.81, 13.899], [-12.027, 2.603, 13.877], [-10.926, 0.355, 13.879], [-14.181, 1.48, 13.838], [-13.119, -0.71, 13.907], [-16.367, 0.506, 13.784], [-15.281, -1.77, 13.802], [-1.654, 0.598, 12.146], [-0.567, 3.86, 12.114], [-16.908, -1.13, 12.089], [-3.791, -0.41, 12.125], [-2.715, 2.817, 12.142], [-5.999, 4.061, 12.108], [-4.887, 1.811, 12.114], [-9.276, -0.257, 12.148], [-8.185, 3.02, 12.135], [-7.09, 0.799, 12.124], [-11.45, -1.284, 12.15], [-10.363, 1.974, 12.153], [-13.629, 3.158, 12.132], [-12.532, 0.937, 12.138], [-15.814, 2.123, 12.103], [-14.718, -0.115, 12.121], [-1.09, 2.232, 10.4], [0.0, 0.0, 10.4], [-16.357, 0.515, 10.4], [-3.271, 1.202, 10.4], [-2.181, 4.464, 10.4], [-5.452, 0.172, 10.4], [-4.362, 3.434, 10.4], [-8.724, 1.374, 10.4], [-7.633, -0.858, 10.4], [-6.543, 2.404, 10.4], [-10.905, 0.343, 10.4], [-9.814, 3.606, 10.4], [-13.086, -0.687, 10.4], [-11.995, 2.576, 10.4], [-15.267, -1.717, 10.4], [-14.176, 1.545, 10.4], [-0.545, 3.863, 8.67], [-16.902, -1.116, 8.67], [-15.812, 2.146, 8.67], [-2.726, 2.833, 8.67], [-1.636, 0.601, 8.67], [-4.907, 1.803, 8.67], [-3.817, -0.429, 8.67], [-8.179, 3.005, 8.67], [-7.088, 0.773, 8.67], [-5.998, 4.035, 8.67], [-10.36, 1.975, 8.67], [-9.269, -0.258, 8.67], [-12.54, 0.944, 8.67], [-11.45, -1.288, 8.67], [-14.721, -0.086, 8.67], [-13.631, 3.177, 8.67], [0.0, 0.0, 7.0], [-16.357, 0.515, 7.0], [-15.267, -1.717, 7.0], [-2.181, 4.464, 7.0], [-1.09, 2.232, 7.0], [-4.362, 3.434, 7.0], [-3.271, 1.202, 7.0], [-7.633, -0.858, 7.0], [-6.543, 2.404, 7.0], [-5.452, 0.172, 7.0], [-9.814, 3.606, 7.0], [-8.724, 1.374, 7.0], [-11.995, 2.576, 7.0], [-10.905, 0.343, 7.0], [-14.176, 1.545, 7.0], [-13.086, -0.687, 7.0]]}, "structure_after_dft": {"cell_A": [[0.0, 5.495, 0.0], [-17.448, -2.747, 0.0], [0.0, 0.0, 26.086]], "symbols": ["Mo", "S", "S", "Mo", "S", "S", "Mo", "S", "S", "Mo", "S", "S", "Mo", "S", "S", "Mo", "S", "S", "Mo", "S", "S", "Mo", "S", "S", "Mo", "S", "S", "Mo", "S", "S", "Mo", "S", "S", "Ni", "Ni", "Ni", "Ni", "Ni", "Ni", "Ni", "Ni", "Ni", "Ni", "Ni", "Ni", "Ni", "Ni", "Ni", "Ni", "Ni", "Ni", "Ni", "Ni", "Ni", "Ni", "Ni", "Ni", "Ni", "Ni", "Ni", "Ni", "Ni", "Ni", "Ni", "Ni", "Ni", "Ni", "Ni", "Ni", "Ni", "Ni", "Ni", "Ni", "Ni", "Ni", "Ni", "Ni", "Ni", "Ni", "Ni", "Ni", "Ni", "Ni", "Ni", "Ni", "Ni", "Ni", "Ni", "Ni", "Ni", "Ni", "Ni", "Ni", "Ni", "Ni", "Ni", "Ni", "Ni", "Ni", "Ni", "Ni", "Ni", "Ni", "Ni", "Ni", "Ni", "Ni", "Ni", "Ni", "Ni", "Ni", "Ni", "Ni"], "positions_A": [[-28.483, 1.361, 17.6], [-28.48, 3.208, 19.138], [-28.482, 3.178, 16.02], [-25.331, 1.341, 17.501], [-25.273, 3.169, 19.058], [-25.388, 3.176, 15.875], [-26.901, 4.101, 17.557], [-26.863, 5.933, 19.116], [-26.954, 5.946, 15.985], [-22.166, 1.326, 17.338], [-22.069, 3.164, 18.874], [-22.269, 3.142, 15.778], [-23.758, 4.069, 17.437], [-23.673, 5.911, 18.98], [-23.83, 5.874, 15.857], [-18.941, 1.336, 17.237], [-18.996, 3.158, 18.78], [-18.872, 3.167, 15.535], [-20.565, 4.071, 17.23], [-20.516, 5.888, 18.785], [-20.627, 5.96, 15.624], [-15.76, 1.379, 17.415], [-15.834, 3.212, 18.962], [-15.69, 3.232, 15.852], [-17.356, 4.106, 17.34], [-17.425, 5.944, 18.872], [-17.27, 5.909, 15.753], [-12.61, 1.377, 17.566], [-12.659, 3.212, 19.116], [-12.535, 3.191, 15.96], [-14.172, 4.134, 17.488], [-14.256, 5.959, 19.044], [-14.089, 5.996, 15.874], [-2.189, 4.433, 13.923], [-1.054, 2.223, 13.797], [-0.028, -0.0, 13.78], [-4.368, 3.452, 13.771], [-3.194, 1.265, 14.382], [-6.525, 2.45, 13.824], [-5.412, 0.22, 13.773], [-9.783, 3.584, 13.903], [-8.692, 1.371, 13.88], [-7.6, -0.805, 13.888], [-12.024, 2.609, 13.904], [-10.917, 0.356, 13.913], [-14.184, 1.495, 13.86], [-13.116, -0.69, 13.863], [-16.375, 0.498, 13.796], [-15.293, -1.771, 13.825], [-1.668, 0.602, 12.138], [-0.567, 3.856, 12.098], [-16.902, -1.132, 12.082], [-3.793, -0.395, 12.124], [-2.723, 2.815, 12.141], [-5.998, 4.069, 12.11], [-4.885, 1.82, 12.108], [-9.279, -0.264, 12.151], [-8.184, 3.02, 12.14], [-7.083, 0.801, 12.121], [-11.452, -1.278, 12.156], [-10.363, 1.974, 12.159], [-13.632, 3.153, 12.139], [-12.528, 0.945, 12.142], [-15.817, 2.124, 12.106], [-14.724, -0.113, 12.123], [-1.09, 2.232, 10.394], [0.0, 0.0, 10.394], [-16.357, 0.515, 10.394], [-3.271, 1.202, 10.394], [-2.181, 4.464, 10.394], [-5.452, 0.172, 10.394], [-4.362, 3.434, 10.394], [-8.724, 1.374, 10.394], [-7.633, -0.858, 10.394], [-6.543, 2.404, 10.394], [-10.905, 0.343, 10.394], [-9.814, 3.606, 10.394], [-13.086, -0.687, 10.394], [-11.995, 2.576, 10.394], [-15.267, -1.717, 10.394], [-14.176, 1.545, 10.394], [-0.545, 3.863, 8.638], [-16.902, -1.116, 8.638], [-15.812, 2.146, 8.638], [-2.726, 2.833, 8.638], [-1.636, 0.601, 8.638], [-4.907, 1.803, 8.638], [-3.817, -0.429, 8.638], [-8.179, 3.005, 8.638], [-7.088, 0.773, 8.638], [-5.998, 4.035, 8.638], [-10.36, 1.975, 8.638], [-9.269, -0.258, 8.638], [-12.54, 0.944, 8.638], [-11.45, -1.288, 8.638], [-14.721, -0.086, 8.638], [-13.631, 3.177, 8.638], [0.0, 0.0, 6.964], [-16.357, 0.515, 6.964], [-15.267, -1.717, 6.964], [-2.181, 4.464, 6.964], [-1.09, 2.232, 6.964], [-4.362, 3.434, 6.964], [-3.271, 1.202, 6.964], [-7.633, -0.858, 6.964], [-6.543, 2.404, 6.964], [-5.452, 0.172, 6.964], [-9.814, 3.606, 6.964], [-8.724, 1.374, 6.964], [-11.995, 2.576, 6.964], [-10.905, 0.343, 6.964], [-14.176, 1.545, 6.964], [-13.086, -0.687, 6.964]]}}, {"contact_thickness": "6 planes", "contact_strains": [0.015, -0.0173], "area_A2": 95.87, "weight": 0.5, "values": {"electron_barrier_eV": 0.809, "hole_barrier_eV": 1.269, "work_function_of_slab_underside_eV": 5.055, "vacuum_level_change_on_adding_sheet_eV": -0.1, "rigid_work_of_separation_J_per_m2": 1.922, "spacing_between_outer_planes_A": 1.944}, "largest_force_eV_per_A": 0.011, "structure_from_learned_potential": {"cell_A": [[0.0, 5.495, 0.0], [-17.448, -2.747, 0.0], [0.0, 0.0, 27.814]], "symbols": ["Mo", "S", "S", "Mo", "S", "S", "Mo", "S", "S", "Mo", "S", "S", "Mo", "S", "S", "Mo", "S", "S", "Mo", "S", "S", "Mo", "S", "S", "Mo", "S", "S", "Mo", "S", "S", "Mo", "S", "S", "Ni", "Ni", "Ni", "Ni", "Ni", "Ni", "Ni", "Ni", "Ni", "Ni", "Ni", "Ni", "Ni", "Ni", "Ni", "Ni", "Ni", "Ni", "Ni", "Ni", "Ni", "Ni", "Ni", "Ni", "Ni", "Ni", "Ni", "Ni", "Ni", "Ni", "Ni", "Ni", "Ni", "Ni", "Ni", "Ni", "Ni", "Ni", "Ni", "Ni", "Ni", "Ni", "Ni", "Ni", "Ni", "Ni", "Ni", "Ni", "Ni", "Ni", "Ni", "Ni", "Ni", "Ni", "Ni", "Ni", "Ni", "Ni", "Ni", "Ni", "Ni", "Ni", "Ni", "Ni", "Ni", "Ni", "Ni", "Ni", "Ni", "Ni", "Ni", "Ni", "Ni", "Ni", "Ni", "Ni", "Ni", "Ni", "Ni", "Ni", "Ni", "Ni", "Ni", "Ni", "Ni", "Ni", "Ni", "Ni", "Ni", "Ni", "Ni", "Ni", "Ni", "Ni", "Ni", "Ni"], "positions_A": [[-28.524, 1.379, 19.268], [-28.525, 3.226, 20.814], [-28.514, 3.202, 17.708], [-25.365, 1.376, 19.196], [-25.311, 3.2, 20.757], [-25.403, 3.203, 17.562], [-26.93, 4.118, 19.244], [-26.909, 5.956, 20.802], [-26.973, 5.957, 17.68], [-22.187, 1.366, 19.058], [-22.112, 3.207, 20.597], [-22.274, 3.187, 17.502], [-23.792, 4.104, 19.135], [-23.715, 5.948, 20.686], [-23.843, 5.927, 17.565], [-19.0, 1.367, 18.958], [-19.027, 3.192, 20.502], [-18.955, 3.225, 17.247], [-20.594, 4.128, 18.957], [-20.553, 5.932, 20.531], [-20.661, 5.983, 17.361], [-15.81, 1.394, 19.104], [-15.874, 3.225, 20.657], [-15.763, 3.228, 17.541], [-17.398, 4.127, 19.036], [-17.463, 5.964, 20.576], [-17.347, 5.93, 17.446], [-12.656, 1.397, 19.232], [-12.701, 3.228, 20.788], [-12.587, 3.232, 17.628], [-14.228, 4.146, 19.167], [-14.295, 5.974, 20.724], [-14.14, 6.003, 17.555], [-2.182, 4.434, 15.656], [-1.048, 2.214, 15.581], [-0.002, -0.007, 15.552], [-4.363, 3.439, 15.512], [-3.248, 1.21, 15.788], [-6.544, 2.468, 15.546], [-5.444, 0.198, 15.503], [-9.794, 3.578, 15.601], [-8.703, 1.365, 15.61], [-7.622, -0.811, 15.626], [-12.027, 2.602, 15.604], [-10.927, 0.353, 15.606], [-14.182, 1.48, 15.566], [-13.121, -0.71, 15.634], [-16.367, 0.505, 15.512], [-15.281, -1.771, 15.529], [-1.654, 0.598, 13.875], [-0.567, 3.86, 13.841], [-16.908, -1.131, 13.817], [-3.79, -0.409, 13.854], [-2.714, 2.816, 13.871], [-5.999, 4.06, 13.836], [-4.885, 1.81, 13.843], [-9.276, -0.258, 13.876], [-8.185, 3.02, 13.863], [-7.09, 0.799, 13.852], [-11.45, -1.284, 13.878], [-10.363, 1.974, 13.881], [-13.629, 3.158, 13.86], [-12.533, 0.937, 13.866], [-15.814, 2.123, 13.831], [-14.719, -0.115, 13.849], [-1.09, 2.232, 12.128], [0.0, 0.0, 12.128], [-16.357, 0.515, 12.128], [-3.271, 1.202, 12.128], [-2.181, 4.464, 12.128], [-5.452, 0.172, 12.128], [-4.362, 3.434, 12.128], [-8.724, 1.374, 12.128], [-7.633, -0.858, 12.128], [-6.543, 2.404, 12.128], [-10.905, 0.343, 12.128], [-9.814, 3.606, 12.128], [-13.086, -0.687, 12.128], [-11.995, 2.576, 12.128], [-15.267, -1.717, 12.128], [-14.176, 1.545, 12.128], [-0.545, 3.863, 10.399], [-16.902, -1.116, 10.399], [-15.812, 2.146, 10.399], [-2.726, 2.833, 10.399], [-1.636, 0.601, 10.399], [-4.907, 1.803, 10.399], [-3.817, -0.429, 10.399], [-8.179, 3.005, 10.399], [-7.088, 0.773, 10.399], [-5.998, 4.035, 10.399], [-10.36, 1.975, 10.399], [-9.269, -0.258, 10.399], [-12.54, 0.944, 10.399], [-11.45, -1.288, 10.399], [-14.721, -0.086, 10.399], [-13.631, 3.177, 10.399], [0.0, 0.0, 8.67], [-16.357, 0.515, 8.67], [-15.267, -1.717, 8.67], [-2.181, 4.464, 8.67], [-1.09, 2.232, 8.67], [-4.362, 3.434, 8.67], [-3.271, 1.202, 8.67], [-7.633, -0.858, 8.67], [-6.543, 2.404, 8.67], [-5.452, 0.172, 8.67], [-9.814, 3.606, 8.67], [-8.724, 1.374, 8.67], [-11.995, 2.576, 8.67], [-10.905, 0.343, 8.67], [-14.176, 1.545, 8.67], [-13.086, -0.687, 8.67], [-16.902, -1.116, 7.0], [-15.812, 2.146, 7.0], [-14.721, -0.086, 7.0], [-1.636, 0.601, 7.0], [-0.545, 3.863, 7.0], [-3.817, -0.429, 7.0], [-2.726, 2.833, 7.0], [-7.088, 0.773, 7.0], [-5.998, 4.035, 7.0], [-4.907, 1.803, 7.0], [-9.269, -0.258, 7.0], [-8.179, 3.005, 7.0], [-11.45, -1.288, 7.0], [-10.36, 1.975, 7.0], [-13.631, 3.177, 7.0], [-12.54, 0.944, 7.0]]}, "structure_after_dft": {"cell_A": [[0.0, 5.495, 0.0], [-17.448, -2.747, 0.0], [0.0, 0.0, 27.814]], "symbols": ["Mo", "S", "S", "Mo", "S", "S", "Mo", "S", "S", "Mo", "S", "S", "Mo", "S", "S", "Mo", "S", "S", "Mo", "S", "S", "Mo", "S", "S", "Mo", "S", "S", "Mo", "S", "S", "Mo", "S", "S", "Ni", "Ni", "Ni", "Ni", "Ni", "Ni", "Ni", "Ni", "Ni", "Ni", "Ni", "Ni", "Ni", "Ni", "Ni", "Ni", "Ni", "Ni", "Ni", "Ni", "Ni", "Ni", "Ni", "Ni", "Ni", "Ni", "Ni", "Ni", "Ni", "Ni", "Ni", "Ni", "Ni", "Ni", "Ni", "Ni", "Ni", "Ni", "Ni", "Ni", "Ni", "Ni", "Ni", "Ni", "Ni", "Ni", "Ni", "Ni", "Ni", "Ni", "Ni", "Ni", "Ni", "Ni", "Ni", "Ni", "Ni", "Ni", "Ni", "Ni", "Ni", "Ni", "Ni", "Ni", "Ni", "Ni", "Ni", "Ni", "Ni", "Ni", "Ni", "Ni", "Ni", "Ni", "Ni", "Ni", "Ni", "Ni", "Ni", "Ni", "Ni", "Ni", "Ni", "Ni", "Ni", "Ni", "Ni", "Ni", "Ni", "Ni", "Ni", "Ni", "Ni", "Ni", "Ni", "Ni"], "positions_A": [[-28.486, 1.361, 19.326], [-28.484, 3.209, 20.864], [-28.484, 3.178, 17.746], [-25.334, 1.341, 19.229], [-25.277, 3.169, 20.785], [-25.39, 3.176, 17.6], [-26.904, 4.101, 19.284], [-26.867, 5.933, 20.842], [-26.956, 5.946, 17.712], [-22.17, 1.325, 19.067], [-22.072, 3.166, 20.602], [-22.272, 3.141, 17.507], [-23.763, 4.069, 19.166], [-23.677, 5.91, 20.709], [-23.832, 5.875, 17.586], [-18.944, 1.335, 18.962], [-19.0, 3.157, 20.506], [-18.874, 3.169, 17.26], [-20.568, 4.07, 18.956], [-20.518, 5.888, 20.511], [-20.633, 5.96, 17.352], [-15.763, 1.379, 19.142], [-15.836, 3.212, 20.69], [-15.695, 3.231, 17.58], [-17.359, 4.106, 19.07], [-17.428, 5.946, 20.599], [-17.273, 5.907, 17.48], [-12.613, 1.376, 19.291], [-12.662, 3.212, 20.841], [-12.538, 3.191, 17.684], [-14.176, 4.133, 19.213], [-14.258, 5.959, 20.77], [-14.091, 5.995, 17.598], [-2.188, 4.432, 15.655], [-1.053, 2.224, 15.533], [-0.027, -0.001, 15.514], [-4.369, 3.45, 15.504], [-3.195, 1.262, 16.103], [-6.527, 2.452, 15.554], [-5.414, 0.22, 15.503], [-9.783, 3.584, 15.63], [-8.692, 1.369, 15.613], [-7.6, -0.805, 15.62], [-12.023, 2.61, 15.631], [-10.917, 0.355, 15.64], [-14.183, 1.496, 15.588], [-13.118, -0.69, 15.601], [-16.373, 0.498, 15.527], [-15.294, -1.772, 15.554], [-1.666, 0.602, 13.87], [-0.566, 3.856, 13.83], [-16.902, -1.132, 13.814], [-3.793, -0.394, 13.857], [-2.721, 2.814, 13.873], [-5.999, 4.068, 13.841], [-4.885, 1.82, 13.839], [-9.279, -0.264, 13.882], [-8.184, 3.02, 13.871], [-7.084, 0.8, 13.853], [-11.453, -1.277, 13.886], [-10.363, 1.973, 13.889], [-13.633, 3.155, 13.871], [-12.529, 0.944, 13.872], [-15.817, 2.124, 13.837], [-14.723, -0.113, 13.856], [-1.09, 2.232, 12.129], [0.0, 0.0, 12.129], [-16.357, 0.515, 12.129], [-3.271, 1.202, 12.129], [-2.181, 4.464, 12.129], [-5.452, 0.172, 12.129], [-4.362, 3.434, 12.129], [-8.724, 1.374, 12.129], [-7.633, -0.858, 12.129], [-6.543, 2.404, 12.129], [-10.905, 0.343, 12.129], [-9.814, 3.606, 12.129], [-13.086, -0.687, 12.129], [-11.995, 2.576, 12.129], [-15.267, -1.717, 12.129], [-14.176, 1.545, 12.129], [-0.545, 3.863, 10.392], [-16.902, -1.116, 10.392], [-15.812, 2.146, 10.392], [-2.726, 2.833, 10.392], [-1.636, 0.601, 10.392], [-4.907, 1.803, 10.392], [-3.817, -0.429, 10.392], [-8.179, 3.005, 10.392], [-7.088, 0.773, 10.392], [-5.998, 4.035, 10.392], [-10.36, 1.975, 10.392], [-9.269, -0.258, 10.392], [-12.54, 0.944, 10.392], [-11.45, -1.288, 10.392], [-14.721, -0.086, 10.392], [-13.631, 3.177, 10.392], [0.0, 0.0, 8.637], [-16.357, 0.515, 8.637], [-15.267, -1.717, 8.637], [-2.181, 4.464, 8.637], [-1.09, 2.232, 8.637], [-4.362, 3.434, 8.637], [-3.271, 1.202, 8.637], [-7.633, -0.858, 8.637], [-6.543, 2.404, 8.637], [-5.452, 0.172, 8.637], [-9.814, 3.606, 8.637], [-8.724, 1.374, 8.637], [-11.995, 2.576, 8.637], [-10.905, 0.343, 8.637], [-14.176, 1.545, 8.637], [-13.086, -0.687, 8.637], [-16.902, -1.116, 6.965], [-15.812, 2.146, 6.965], [-14.721, -0.086, 6.965], [-1.636, 0.601, 6.965], [-0.545, 3.863, 6.965], [-3.817, -0.429, 6.965], [-2.726, 2.833, 6.965], [-7.088, 0.773, 6.965], [-5.998, 4.035, 6.965], [-4.907, 1.803, 6.965], [-9.269, -0.258, 6.965], [-8.179, 3.005, 6.965], [-11.45, -1.288, 6.965], [-10.36, 1.975, 6.965], [-13.631, 3.177, 6.965], [-12.54, 0.944, 6.965]]}}], "notes_on_the_results": {"notes": ["in the first cell, the contact's top atoms have rearranged, by up to 0.51 Å over the learned potential's relaxation and DFT's, while the slab's underside was held flat, so the barriers and the step in the vacuum level include any change that this makes in the contact", "in the second cell, the contact's top atoms have rearranged, by up to 0.50 Å over the learned potential's relaxation and DFT's, while the slab's underside was held flat, so the barriers and the step in the vacuum level include any change that this makes in the contact", "the sheet is chemically bound, by over 1 J/m², so mixed states may lie in its gap, and the barriers only say where the free sheet's edges would lie"]}, "run_times": ["starting structure from the learned potential PET-MAD, 2 runs (113 to 129 atoms): 81 to 133 s each on 16 vCPUs (AMD EPYC).", "r²SCAN+rVV10 relaxation in our DFT code, 2 runs (113 to 129 atoms): 5,182 to 5,512 s each on 60 vCPUs (AMD EPYC).", "r²SCAN+rVV10 single point in our DFT code, 2 runs (113 to 129 atoms): 2,003 to 3,276 s each on 60 vCPUs (AMD EPYC).", "r²SCAN+rVV10 single points on the whole and its two parts in our DFT code, 2 runs (113 to 129 atoms): 2,316 to 10,882 s each on 60 vCPUs (AMD EPYC)."]}